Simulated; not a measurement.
{"formula": "SrZr(PO4)2", "space_group": "P-1", "property": "electric field gradients and quadrupole couplings", "method": {"name": "r²SCAN", "program": "dft", "known_error": "In our tests on 74 crystals, 83 quadrupole couplings of various elements lay typically 10% from the measured ones, and within 25% four times in five, though small ones can be far off."}, "notes": ["The gradients are for atoms at rest. Vzz is the tensor's principal value of largest size. A coupling is the size of eQVzz/h, for the isotope's tabulated quadrupole moment Q (Stone, IAEA, INDC(NDS)-0833, 2021). A site's number counts its element's sites in the structure's order.", "The remaining notes are on the crystal's structure and ground state.", "The gap in r²SCAN is typically 20 to 30% too narrow, by our tests."], "caution": "Some of these results are doubtful; see the notes after them.", "structure": {"cell": {"a": 5.143, "b": 7.753, "c": 7.911, "alpha": 92.6, "beta": 95.97, "gamma": 90.35}, "sites": [["Sr", "2i", 0.1988, 0.0241, 0.2705], ["Zr", "2i", 0.1614, 0.5268, 0.2224], ["P", "2i", 0.2847, 0.2492, 0.872], ["P", "2i", 0.2995, 0.7098, 0.6251], ["O", "2i", 0.0617, 0.6858, 0.7281], ["O", "2i", 0.0878, 0.2574, 0.7091], ["O", "2i", 0.192, 0.4175, 0.9663], ["O", "2i", 0.2387, 0.0872, 0.961], ["O", "2i", 0.2697, 0.5803, 0.4732], ["O", "2i", 0.3105, 0.8971, 0.5778], ["O", "2i", 0.4301, 0.7266, 0.1679], ["O", "2i", 0.4518, 0.3335, 0.2594]], "relaxed_in": "r²SCAN", "starting_structure": "a calculated one from the Materials Project"}, "values": {"sites": {"Sr": {"Vzz_1e21_V_per_m2": -5.01, "asymmetry": 0.72, "isotope": "87Sr", "quadrupole_coupling_size_MHz": 36.9, "highest_NQR_line_MHz": 5.89}, "Zr": {"Vzz_1e21_V_per_m2": -5.99, "asymmetry": 0.4, "isotope": "91Zr", "quadrupole_coupling_size_MHz": 25.5, "highest_NQR_line_MHz": 7.43}, "P1": {"Vzz_1e21_V_per_m2": -3.61, "asymmetry": 0.87}, "P2": {"Vzz_1e21_V_per_m2": -2.23, "asymmetry": 0.48}, "O1": {"Vzz_1e21_V_per_m2": 8.41, "asymmetry": 0.29, "Vzz_axis": "towards a neighbouring P", "isotope": "17O", "quadrupole_coupling_size_MHz": 5.2, "highest_NQR_line_MHz": 1.54}, "O2": {"Vzz_1e21_V_per_m2": 6.86, "asymmetry": 0.16, "Vzz_axis": "at 16° to its shortest bond (to P)", "isotope": "17O", "quadrupole_coupling_size_MHz": 4.25, "highest_NQR_line_MHz": 1.27}, "O3": {"Vzz_1e21_V_per_m2": 7.72, "asymmetry": 0.4, "Vzz_axis": "towards a neighbouring P", "isotope": "17O", "quadrupole_coupling_size_MHz": 4.78, "highest_NQR_line_MHz": 1.39}, "O4": {"Vzz_1e21_V_per_m2": 7.69, "asymmetry": 0.27, "Vzz_axis": "towards a neighbouring P", "isotope": "17O", "quadrupole_coupling_size_MHz": 4.76, "highest_NQR_line_MHz": 1.41}, "O5": {"Vzz_1e21_V_per_m2": 9.57, "asymmetry": 0.33, "Vzz_axis": "towards a neighbouring P", "isotope": "17O", "quadrupole_coupling_size_MHz": 5.92, "highest_NQR_line_MHz": 1.74}, "O6": {"Vzz_1e21_V_per_m2": 7.55, "asymmetry": 0.09, "Vzz_axis": "towards a neighbouring P", "isotope": "17O", "quadrupole_coupling_size_MHz": 4.67, "highest_NQR_line_MHz": 1.4}, "O7": {"Vzz_1e21_V_per_m2": 8.97, "asymmetry": 0.21, "Vzz_axis": "towards a neighbouring P", "isotope": "17O", "quadrupole_coupling_size_MHz": 5.55, "highest_NQR_line_MHz": 1.65}, "O8": {"Vzz_1e21_V_per_m2": 8.81, "asymmetry": 0.27, "Vzz_axis": "towards a neighbouring P", "isotope": "17O", "quadrupole_coupling_size_MHz": 5.45, "highest_NQR_line_MHz": 1.61}}}, "ground_state": {"method": "r²SCAN", "program": "dft", "energy_above_hull_meV_per_atom": 5, "magnetic_order": "none"}, "notes_on_the_results": {"notes": ["By Löwdin's projections, O5's p orbital along the axis of Vzz holds 1.53 electrons, and the two across it 1.77 each on average; O7's p orbital along the axis of Vzz holds 1.55 electrons, and the two across it 1.77 each on average; O8's p orbital along the axis of Vzz holds 1.55 electrons, and the two across it 1.77 each on average. These counts move charge from anions to cations, so they compare only between sites with like neighbours, and to about 0.03 electron. In our tests such counts followed large changes of a gradient, but not always those of about 10%.", "Where the asymmetry is near 1, Vzz's sign and axis say little."]}, "run_times": {"this_property": ["r²SCAN single point with electric field gradients (24 atoms, 128 k-points): 13 s on 16 vCPUs (AMD EPYC).", "r²SCAN single point (24 atoms, 128 k-points): 18 s on 16 vCPUs (AMD EPYC).", "Together these used 8.3 vCPU-minutes."]}}